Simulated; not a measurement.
{"material": "amorphous SiO₂/largely crystalline HfO₂ with an oxide layer of 75% Mo and 25% Te", "family": "dipole layers between amorphous silica and largely crystalline hafnia", "design": {"dopant": "Te", "codopant": "Mo", "share": 75}, "added_cations_1e14_per_cm2": {"Mo": 5.44, "Te": 1.81}, "method": "Learned potentials made this structure. NEP89 quenched the two films, and PET-MAD relaxed them, and then, with every mass set to 25 u, melted the middle of the stack at 5000 K, held it at 3200 K for 4.5 ps, cooled it to 1400 K in 9 ps and then to 100 K, and relaxed it. r²SCAN at 500 eV (PAW, Γ point, dipole correction) then relaxed it for up to 12 steps, towards 0.12 eV/Å. Atoms tagged 0 stayed where the potentials put them, and those tagged 2 moved as one body. The undoped stacks' and crystalline oxides' values were calculated beforehand in the DFT code, with the same PAW files. A threshold shift is the vacuum step of a blank, which is the same stack with a layer of HfO₂, less this stack's.", "check_against_measurements": "This method missed its check: for six elements, differences between mean shifts were 0.32 V off, where 0.25 was allowed and predicting no change gives 0.44. That supports a large change's direction, and not its size. The other quantities are unchecked. No measured shift was compared for Mo. No measured shift was compared for Te.", "limits": "There is no silicon channel, gate metal or fixed charge, and the layer was put at the interface by hand. The potentials have no explicit long-range electrostatics. PET-MAD's energies favour large dipoles more than r²SCAN's do, so it probably exaggerates differences between layers. The slab's free faces can set its gap. The melt's height is fixed by an assumed volume for each oxide, which the added thickness mostly repeats.", "note": "This is one small glass. Its step scatters from glass to glass by 0.6 to 1.2 V, depending on the layer, so only the mean of many is a prediction. A state's shares are as the DFT code divides it among the atoms, and another division would give other shares.", "zero_of_the_shifts": "The blank only adds HfO₂ to HfO₂, which should shift nothing, yet its vacuum step lies 0.26 ± 0.05 V from that of the stack with no layer, for an unknown cause. So the zero of these shifts is unsure by about that much, and those from the blank were mostly more negative than the measured ones.", "threshold_shift_of_all_cells_V": {"mean": -0.479, "standard_error": 0.072, "cells": 123, "mean_from_the_stack_with_no_layer": -0.195}, "r2SCAN": {"vacuum_step_hafnia_less_silica_eV": -2.096, "slab_gap_eV": 2.403, "highest_filled_state_shares": {"O": 0.95, "Si": 0.05, "Hf": 0.0, "Te": 0.0, "Mo": 0.0}, "lowest_empty_state_shares": {"O": 0.4, "Si": 0.01, "Hf": 0.02, "Te": 0.01, "Mo": 0.56}, "threshold_shift_V": 0.172, "largest_force_left_eV_per_angstrom": 0.109, "dopants": {"Mo": {"effective_coordination_number": 3.78, "oxygen_bond_angstrom": 1.769, "share_of_its_oxygens_on_Si": 0.17, "share_of_its_oxygens_on_Hf": 0.35}, "Te": {"effective_coordination_number": 2.99, "oxygen_bond_angstrom": 1.914, "share_of_its_oxygens_on_Si": 0.17, "share_of_its_oxygens_on_Hf": 0.5}}, "Si_O_Si_bridges": 46, "oxygens_on_one_Si": 5, "O_O_bonds": 0}, "structure_from_the_learned_potentials": {"cell_angstrom": [10.5, 10.5, 31.0], "elements": "O O O O O Si O Si O O O O Si O Si O Si O Si O O O O Si O Si Si Si O Si O O O Si O Si Si O Si Si O O Si O O Si O Si O O O O O O O Si Si O O O O Si O O O O O O Si O O Si O O O O Hf O Hf Hf Hf Hf O O O O O O O Hf O O O O O O Hf O Hf Hf O O O O O O Hf O O O O Hf O Hf O O O Hf O Hf O O O O Hf O O O O O Hf Hf Hf O O Hf Hf O O Hf O Hf Hf Hf O O O Te O Te O Mo O O O O O Mo O O O O Mo O O O Mo O O Mo O O O Mo", "tags": "111010001010100110011111111010010001111111010010001100111010000001000010112111222221212221211121221211112122112121212222221122122212111112112112111111111111111111111111111111", "positions_angstrom": [[4.24, 1.735, 10.623], [2.521, 7.672, 10.12], [5.859, 5.765, 11.799], [7.817, 4.798, 8.244], [0.114, 4.401, 12.358], [1.522, 1.25, 6.493], [5.402, 3.393, 7.987], [4.64, 0.647, 6.624], [5.859, 7.998, 15.221], [2.52, 8.545, 5.673], [4.238, 4.586, 10.028], [1.077, 5.396, 6.974], [4.54, 0.423, 9.738], [9.558, 6.74, 8.205], [8.636, 4.002, 7.087], [9.642, 0.943, 9.731], [3.049, 7.476, 11.652], [3.071, 0.876, 6.379], [10.462, 2.067, 8.846], [1.176, 10.133, 13.662], [2.135, 8.169, 12.748], [7.512, 6.689, 9.984], [3.41, 1.174, 13.107], [9.865, 5.753, 11.852], [0.123, 1.74, 12.059], [0.58, 8.663, 12.831], [2.488, 0.347, 14.174], [1.106, 8.886, 6.39], [8.343, 5.937, 12.459], [4.436, 5.568, 5.992], [0.708, 10.421, 5.93], [0.583, 3.091, 9.937], [4.964, 9.688, 5.99], [10.241, 6.297, 6.785], [1.336, 2.779, 5.887], [5.737, 9.183, 11.9], [4.504, 4.944, 11.586], [8.343, 0.619, 12.091], [3.67, 2.338, 12.019], [9.813, 0.551, 11.317], [3.276, 5.913, 11.997], [9.641, 5.312, 10.294], [2.011, 4.146, 6.52], [10.403, 9.584, 11.602], [1.316, 8.785, 8.017], [4.153, 4.334, 8.471], [2.309, 3.139, 11.805], [5.995, 3.208, 6.462], [0.04, 7.7, 6.007], [4.352, 5.691, 7.612], [7.016, 8.194, 12.03], [6.885, 2.001, 14.185], [7.597, 3.036, 6.357], [9.241, 5.176, 6.118], [3.108, 10.149, 9.649], [0.742, 3.144, 11.542], [7.174, 6.637, 11.571], [9.753, 3.099, 7.828], [5.694, 10.105, 10.566], [5.626, 4.54, 5.598], [3.855, 8.33, 7.912], [4.02, 8.399, 6.282], [4.667, 7.1, 5.546], [5.421, 1.825, 5.858], [1.115, 1.322, 8.038], [2.118, 1.323, 15.43], [2.792, 3.655, 7.873], [5.012, 0.698, 8.208], [2.661, 8.774, 8.934], [3.067, 4.83, 5.478], [4.666, 3.561, 12.428], [8.626, 5.834, 9.173], [2.039, 8.288, 21.815], [5.603, 0.363, 21.884], [2.253, 1.991, 25.521], [2.536, 0.408, 21.886], [1.643, 6.877, 20.33], [10.453, 6.831, 18.692], [7.503, 8.389, 25.094], [2.251, 5.802, 23.999], [0.502, 8.39, 25.097], [0.503, 3.138, 25.096], [7.503, 6.916, 23.706], [9.285, 0.306, 21.85], [0.502, 9.64, 23.512], [8.549, 1.454, 17.415], [0.503, 1.667, 23.706], [5.753, 7.244, 25.52], [0.503, 4.39, 23.514], [4.021, 8.64, 21.606], [9.25, 9.683, 25.467], [9.473, 5.845, 16.387], [2.155, 5.471, 21.944], [7.583, 1.849, 20.066], [9.251, 1.991, 25.52], [0.53, 8.669, 20.016], [4.003, 8.389, 25.097], [7.501, 1.666, 23.706], [9.165, 8.522, 18.986], [5.752, 5.802, 23.998], [1.313, 4.622, 17.241], [9.189, 8.672, 16.881], [5.728, 5.759, 17.26], [9.373, 3.195, 21.255], [2.252, 7.242, 25.522], [8.682, 5.627, 21.757], [5.751, 0.553, 23.996], [9.252, 7.242, 25.522], [6.065, 8.36, 21.402], [1.908, 9.947, 17.515], [4.0, 4.388, 23.515], [0.716, 10.143, 21.344], [7.502, 9.64, 23.51], [9.517, 2.093, 19.454], [4.0, 9.639, 23.513], [0.864, 4.917, 19.945], [2.25, 9.684, 25.47], [2.251, 0.554, 23.997], [0.502, 6.917, 23.707], [9.252, 0.554, 23.995], [5.752, 1.993, 25.521], [5.751, 4.434, 25.472], [8.641, 8.415, 21.032], [5.892, 5.616, 21.921], [7.502, 3.138, 25.097], [4.002, 1.666, 23.707], [9.491, 1.52, 14.677], [4.002, 6.915, 23.71], [7.5, 4.389, 23.513], [2.249, 4.433, 25.473], [7.348, 6.831, 20.853], [9.252, 5.803, 23.997], [7.426, 10.046, 21.254], [0.63, 2.166, 17.461], [6.916, 4.817, 19.739], [4.2, 1.572, 21.002], [4.079, 4.807, 21.328], [9.252, 4.432, 25.47], [2.859, 3.085, 21.297], [7.459, 3.805, 21.462], [5.753, 9.684, 25.47], [0.909, 3.672, 21.445], [6.606, 1.051, 18.255], [4.002, 3.138, 25.098], [2.524, 7.321, 18.477], [4.886, 1.347, 19.194], [4.197, 4.439, 19.297], [10.221, 0.589, 16.902], [7.401, 9.899, 19.213], [8.679, 7.892, 15.258], [4.458, 8.245, 11.83], [5.392, 9.618, 15.131], [0.708, 1.701, 20.522], [10.03, 0.086, 18.803], [4.487, 8.905, 17.131], [10.202, 8.376, 14.296], [7.796, 7.118, 18.975], [8.093, 0.869, 13.917], [7.837, 9.724, 14.823], [3.679, 9.602, 19.861], [5.982, 0.269, 16.378], [9.281, 3.935, 18.511], [5.728, 4.475, 18.339], [5.771, 10.07, 13.304], [6.385, 3.02, 17.567], [3.701, 3.275, 16.819], [2.127, 3.056, 16.212], [3.791, 6.822, 20.681], [2.007, 3.934, 14.784], [3.145, 8.969, 18.207], [3.596, 9.777, 14.825], [5.475, 3.099, 21.491], [0.063, 7.154, 12.112], [10.273, 5.252, 17.828]]}, "structure_after_r2SCAN": {"cell_angstrom": [10.5, 10.5, 31.0], "elements": "O O O O O Si O Si O O O O Si O Si O Si O Si O O O O Si O Si Si Si O Si O O O Si O Si Si O Si Si O O Si O O Si O Si O O O O O O O Si Si O O O O Si O O O O O O Si O O Si O O O O Hf O Hf Hf Hf Hf O O O O O O O Hf O O O O O O Hf O Hf Hf O O O O O O Hf O O O O Hf O Hf O O O Hf O Hf O O O O Hf O O O O O Hf Hf Hf O O Hf Hf O O Hf O Hf Hf Hf O O O Te O Te O Mo O O O O O Mo O O O O Mo O O O Mo O O Mo O O O Mo", "tags": "111010001010100110011111111010010001111111010010001100111010000001000010112111222221212221211121221211112122112121212222221122122212111112112112111111111111111111111111111111", "positions_angstrom": [[4.182, 1.779, 10.564], [2.488, 7.648, 10.088], [5.833, 5.756, 11.784], [7.817, 4.798, 8.244], [0.017, 4.362, 12.377], [1.522, 1.25, 6.493], [5.402, 3.393, 7.987], [4.64, 0.647, 6.624], [5.719, 7.898, 15.0], [2.52, 8.545, 5.673], [4.205, 4.599, 10.028], [1.077, 5.396, 6.974], [4.504, 0.446, 9.718], [9.558, 6.74, 8.205], [8.636, 4.002, 7.087], [9.597, 0.95, 9.691], [2.996, 7.472, 11.623], [3.071, 0.876, 6.379], [10.462, 2.067, 8.846], [1.045, 10.126, 13.608], [2.073, 8.214, 12.68], [7.508, 6.694, 9.974], [3.323, 1.107, 12.976], [9.827, 5.733, 11.84], [0.04, 1.707, 12.036], [0.494, 8.652, 12.766], [2.386, 0.328, 14.061], [1.106, 8.886, 6.39], [8.313, 5.97, 12.451], [4.436, 5.568, 5.992], [0.708, 10.421, 5.93], [0.559, 3.084, 9.948], [4.964, 9.688, 5.99], [10.241, 6.297, 6.785], [1.336, 2.779, 5.887], [5.676, 9.179, 11.838], [4.464, 4.949, 11.588], [8.201, 0.658, 11.974], [3.602, 2.341, 11.972], [9.707, 0.545, 11.274], [3.243, 5.922, 12.011], [9.606, 5.27, 10.294], [2.011, 4.146, 6.52], [10.248, 9.561, 11.57], [1.316, 8.785, 8.017], [4.153, 4.334, 8.471], [2.23, 3.138, 11.835], [5.995, 3.208, 6.462], [0.04, 7.7, 6.007], [4.352, 5.691, 7.612], [6.96, 8.201, 11.995], [6.636, 1.967, 14.052], [7.597, 3.036, 6.357], [9.241, 5.176, 6.118], [3.084, 10.151, 9.654], [0.668, 3.12, 11.555], [7.137, 6.643, 11.548], [9.753, 3.099, 7.828], [5.66, 10.13, 10.535], [5.626, 4.54, 5.598], [3.855, 8.33, 7.912], [4.02, 8.399, 6.282], [4.667, 7.1, 5.546], [5.421, 1.825, 5.858], [1.115, 1.322, 8.038], [2.047, 1.36, 15.272], [2.792, 3.655, 7.873], [5.012, 0.698, 8.208], [2.661, 8.774, 8.934], [3.067, 4.83, 5.478], [4.595, 3.554, 12.414], [8.626, 5.834, 9.173], [1.885, 8.234, 21.619], [5.448, 0.312, 21.678], [2.105, 1.928, 25.312], [2.416, 0.334, 21.675], [1.471, 6.828, 20.125], [10.245, 6.755, 18.578], [7.354, 8.326, 24.885], [2.103, 5.739, 23.79], [0.354, 8.327, 24.888], [0.354, 3.075, 24.887], [7.355, 6.852, 23.497], [9.136, 0.251, 21.631], [0.354, 9.577, 23.303], [8.427, 1.407, 17.255], [0.355, 1.604, 23.497], [5.605, 7.181, 25.311], [0.355, 4.327, 23.305], [3.851, 8.598, 21.391], [9.102, 9.62, 25.258], [9.334, 5.762, 16.255], [1.993, 5.425, 21.738], [7.422, 1.854, 19.877], [9.103, 1.928, 25.311], [0.384, 8.632, 19.819], [3.855, 8.325, 24.888], [7.353, 1.603, 23.497], [8.995, 8.482, 18.79], [5.603, 5.739, 23.789], [1.183, 4.585, 17.096], [9.083, 8.613, 16.708], [5.584, 5.696, 17.04], [9.236, 3.143, 21.065], [2.104, 7.179, 25.313], [8.53, 5.576, 21.546], [5.603, 0.49, 23.787], [9.104, 7.179, 25.313], [5.9, 8.309, 21.198], [1.792, 9.866, 17.24], [3.852, 4.325, 23.306], [0.579, 10.088, 21.144], [7.354, 9.576, 23.301], [9.365, 2.026, 19.283], [3.852, 9.575, 23.304], [0.725, 4.849, 19.737], [2.102, 9.62, 25.261], [2.103, 0.49, 23.788], [0.354, 6.854, 23.498], [9.104, 0.491, 23.786], [5.604, 1.93, 25.312], [5.603, 4.371, 25.263], [8.483, 8.345, 20.844], [5.742, 5.556, 21.713], [7.354, 3.075, 24.888], [3.854, 1.603, 23.498], [9.236, 1.495, 14.533], [3.854, 6.852, 23.501], [7.352, 4.326, 23.304], [2.101, 4.37, 25.264], [7.183, 6.777, 20.648], [9.104, 5.74, 23.788], [7.268, 9.963, 21.076], [0.495, 2.136, 17.248], [6.763, 4.774, 19.516], [4.048, 1.532, 20.803], [3.922, 4.765, 21.112], [9.103, 4.369, 25.261], [2.71, 3.039, 21.094], [7.302, 3.746, 21.242], [5.604, 9.621, 25.26], [0.759, 3.62, 21.246], [6.464, 1.029, 18.078], [3.854, 3.075, 24.889], [2.335, 7.247, 18.264], [4.742, 1.301, 19.0], [4.063, 4.409, 19.109], [10.09, 0.558, 16.716], [7.288, 9.886, 19.038], [8.537, 7.871, 15.088], [4.408, 8.236, 11.771], [5.248, 9.521, 15.024], [0.572, 1.643, 20.336], [9.93, 0.037, 18.59], [4.37, 8.773, 16.946], [10.095, 8.317, 14.198], [7.591, 7.115, 18.768], [7.844, 0.835, 13.788], [7.693, 9.651, 14.706], [3.512, 9.536, 19.621], [5.867, 0.166, 16.268], [9.122, 3.859, 18.35], [5.577, 4.416, 18.119], [5.672, 10.076, 13.227], [6.27, 2.972, 17.353], [3.596, 3.273, 16.722], [2.034, 3.078, 16.072], [3.625, 6.78, 20.473], [1.99, 3.987, 14.662], [2.987, 8.878, 17.982], [3.465, 9.73, 14.705], [5.319, 3.052, 21.281], [0.063, 7.118, 12.042], [10.121, 5.18, 17.69]]}, "run_times": ["melt and quench of 2 cells with the learned potential PET-MAD, 64 runs (174 atoms): 2,649 to 7,517 s each on 4 vCPUs (AMD EPYC, Intel Xeon).", "r²SCAN relaxation, 128 runs (174 atoms): 119 to 996 s each on 16 vCPUs (AMD EPYC, Intel Xeon).", "HSE06 single point, 4 runs (174 atoms): 611 to 1,104 s each on 16 vCPUs (AMD EPYC, Intel Xeon)."]}